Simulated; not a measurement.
{"formula": "Ba2ZnSbP", "space_group": "P2_1/m", "property": "lattice thermal conductivity", "of": {"temperature_K": 600}, "method": {"name": "the phonons' Boltzmann equation with three-phonon, four-phonon and isotope scattering, and wave-like tunnelling between branches, on forces from r²SCAN+rVV10", "program": "The DFT code, phono3py 4.13 and FourPhonon 1.3, with our own scripts for the force constants", "known_error": "In our tests near 300 K, some in PBEsol, crystals that were too anharmonic for this method or had imaginary modes came out at 0.3 to 4 times the measured value."}, "notes": ["Sb and P are ordered here on sites with like surroundings, over which a real sample may mix them at random. The conductivity is the ordered model's. Scattering by disorder is left out, so the disordered alloy's may be several times lower, above all where it mixes unlike masses.", "An element's sites are numbered in the order in which the structure lists them.", "Wavevectors q are in the reciprocal axes of the conventional cell.", "The values leave out spin–orbit coupling.", "The remaining notes are on the crystal's structure and ground state.", "Without spin–orbit coupling, a narrow gap in r²SCAN+rVV10 of a compound of Sb, Te, Hg or Tl can be too wide as well as too narrow."], "caution": "Some of these results are doubtful; see the notes after them.", "structure": {"cell": {"a": 7.73, "b": 4.583, "c": 9.902, "beta": 106.8}, "sites": [["Ba", "2e", 0.1944, 0.25, 0.396], ["Ba", "2e", 0.2333, 0.25, 0.9665], ["Zn", "2e", 0.5196, 0.25, 0.7391], ["Sb", "2e", 0.6732, 0.25, 0.3034], ["P", "2e", 0.8245, 0.25, 0.8259]], "relaxed_in": "r²SCAN+rVV10", "starting_structure": "a calculated one from the Alexandria database"}, "values": {"conductivity_W_per_m_K": null}, "ground_state": {"method": "r²SCAN+rVV10", "program": "dft", "energy_above_hull_meV_per_atom": 8, "magnetic_order": "none"}, "notes_on_the_results": {"notes": ["The conductivity isn't settled, since in displacements as large as thermal motion's at 600 K the cubic forces are 30.1% of the harmonic ones, and we trust force constants of the lattice at rest only up to 30%. Its phonons' widths are on average 4.0% of their frequencies. The fitted force constants give no imaginary phonon.", "The solution itself came to 0.89 W/(m K), as a mean over directions. That and the figures below may be far off, and count as no values. In our tests, crystals that were too anharmonic mostly came out at 0.4 to 0.9 times their measured conductivities, but CuI at 4 times. The force constants were fitted to the forces in 142 randomly displaced supercells, with Born charges found by perturbation theory with r²SCAN.", "By direction, the solution came to 0.54 W/(m K) along a, 1.46 along b and 0.64 along c, and its principal values are 0.53, 0.68 and 1.46. The lowest lies 16° from a.", "The heat capacity is 1.22 MJ/(m³ K). In displacements as large as classical thermal motion's, the cubic forces are 30% of the harmonic ones. The strongest bonds set that figure, which says little of a loosely held atom. Over all the modes, most of which carry little heat, the phonons' widths are on average 4.0% of their frequencies, and would be 2.4% without four-phonon scattering. Four-phonon collisions make 20% of the scattering of those that carry the heat.", "Half of the heat is carried by phonons below 38 cm⁻¹, and nine tenths below 92, in a spectrum that reaches 369 and whose widest gap runs from 233 to 341. Half is carried by free paths of over 7.6 nm, in modes that hold 1.8% of the heat capacity. Half is carried by phonons that are faster than 1.6 km/s, and half by those that live longer than 4.5 ps. These medians follow whichever modes still carry the heat, so more scattering can raise them. Those figures are of the mean over directions. In the worst one, half of the heat is carried by modes that hold 0.64% of the heat capacity, and the carriers' velocities have a median component that way of 1.1 km/s, and their lifetimes a median of 5.7 ps. In the best, those are 1.5%, 1.3 km/s and 4.1 ps.", "By frequency, in steps of 20 cm⁻¹ from zero, the shares of the heat are 24, 28, 19, 14, 7, 2, 0, 0, 0 and 1%, with 5% above 200. By branch, counted from the lowest at each wavevector, the first 6 carry 17, 21, 22, 4, 4 and 4%, and the other 24 together 28%.", "These are the 8 modes with the largest shares of the heat on this mesh of 945 wavevectors, each with its number of equivalent wavevectors, its frequency, speed and lifetime, and their joint share: branch 3 at q = (0, 1/15, 0), ×2, 20 cm⁻¹, 4.0 km/s, 43 ps, 4.3%; branch 2 at q = (0, 1/15, 1/7), ×4, 14 cm⁻¹, 2.0 km/s, 51 ps, 2.2%; branch 3 at q = (1/9, 1/15, 0), ×4, 24 cm⁻¹, 3.6 km/s, 15 ps, 2.0%; branch 3 at q = (0, 0, 1/7), ×2, 17 cm⁻¹, 3.3 km/s, 30 ps, 2.0%; branch 1 at q = (0, 1/15, 0), ×2, 9 cm⁻¹, 1.9 km/s, 58 ps, 1.3%; branch 2 at q = (1/9, 0, 0), ×2, 9 cm⁻¹, 1.8 km/s, 65 ps, 1.3%; branch 3 at q = (0, 1/15, 1/7), ×4, 26 cm⁻¹, 3.7 km/s, 7.7 ps, 1.1%; branch 3 at q = (1/9, 1/15, −1/7), ×4, 27 cm⁻¹, 3.5 km/s, 8.2 ps, 1.1%. The modes nearest Γ also stand for the longer waves that the mesh misses, so their shares, and those of the lowest frequencies, depend on the mesh. The four-phonon rates are sampled at random, so the lifetime and share of a mode that is scattered mostly that way can be far off.", "It would be 33% higher without four-phonon scattering, the same with one isotope of each element, and 1% lower by relaxation times, which treat every collision as resisting the flow. Tunnelling between modes gives 13% of it, or 0.11 W/(m K), which is left out of the shares of the heat above. Our own correction for the longest sound waves, which phono3py's mesh samples poorly, gives 9% of the conductivity. In grains of 100 nm, whose walls scatter every phonon, it is 0.75 W/(m K), or 84% as much. That includes 0.11 W/(m K) of tunnelling, which was calculated again with the walls' scattering added to the modes' widths. Of the heat in those grains, tunnelling aside, half is carried below 45 cm⁻¹ and nine tenths below 100, and the lowest three branches carry 53%. With tunnelling, the conductivity within such a grain is 0.46 W/(m K) along a, 1.23 along b and 0.54 along c. Tunnelling isn't calculated again for the mean values without four-phonon scattering and with one isotope of each element, but is held at 0.11 W/(m K).", "By the fitted force constants, the lowest optical mode at Γ is 47 cm⁻¹, moving the atoms mostly along c, with 52% of its kinetic energy on Ba (27% on Ba2 and 25% on Ba1) and 38% on Sb; and the lowest mode of the waves that double the cell, at q = (0, 0, 1/2), is 23 cm⁻¹, moving the atoms mostly along a, with 47% of its kinetic energy on Ba (38% on Ba2), 28% on Sb and 17% on Zn. Under 40 cm⁻¹ the fit can be off by tens of cm⁻¹, and can hide a weak instability. A mode can be low because its atoms are heavy, so these shares needn't show which atom is held most loosely.", "A separate calculation of its harmonic spectrum, by frozen waves, found no imaginary mode at its own wavevectors."]}, "run_times": {"this_property": ["Drawing of randomly displaced supercells: 1 s on 4 vCPUs (AMD EPYC).", "r²SCAN+rVV10 single point, 146 runs: from 6 s (40 atoms, 4 k-points) to 26 s (50 atoms, 8 k-points) on 16 vCPUs (AMD EPYC), summing to 30 min.", "r²SCAN DFPT permittivity and Born charges with their ground state (10 atoms, 120 k-points, further k-points of its own for the field's response): 97 s on 16 vCPUs (AMD EPYC).", "phono3py and FourPhonon, phonon Boltzmann transport with three-phonon scattering and randomly sampled four-phonon processes, after a fit of force constants to given forces (10 atoms, 945 three-phonon q-points): 4.0 min on 16 vCPUs (AMD EPYC).", "Together these used 9.6 vCPU-hours."]}}